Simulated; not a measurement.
{"formula": "SrCuHg2F8", "space_group": "P-1", "property": "relaxed structure and formation energy", "method": {"name": "r²SCAN", "program": "our DFT code", "known_error": "On oxides and halides in our tests, it missed measured formation enthalpies by 0.07 eV per atom and volumes by 1% on average. Its competing phases and elements may have used any of our builds. Put on one zero, their energies agreed within 0.13 meV per atom in nine of ten, but about one magnetic run in fifty ended in another state."}, "notes": ["A learned potential took the relaxation's first steps, and DFT finished it. No distortion of lower symmetry was looked for, except any that an order of spins or orbitals brings, so the crystal may be unstable against one.", "The values with spin–orbit coupling rest on a further run, with no atom moved and the spins started along c. All the others leave it out. In our tests on six compounds, our DFT code and VASP differed by 0.01 eV per atom on average in the coupling's effect on the formation energy.", "The hull is built from a list of measured and predicted phases of these elements, in the same method. Most of those were relaxed by a learned potential and then loosely by DFT, which in a few left the potential's cell as it was.", "In our tests the cohesive energies of 22 transition metals missed by 0.4 eV per atom on average, and a compound carries its elements' errors in proportion.", "A label such as F1 counts that element's sites, in the structure's order.", "Our list of phases has no other structure of this formula, so none was compared.", "r²SCAN can choose the wrong magnetic order, or give one to a crystal that really has none."], "caution": "Some of these results are doubtful; see the notes after them.", "values": {"formation_energy_eV_per_atom": -2.295, "energy_above_hull_meV_per_atom": 40, "cohesive_energy_eV_per_atom": 3.43, "band_gap_eV": 1.87, "gap_is_direct": true, "least_direct_gap_eV": 1.87, "density_g_per_cm3": 6.79, "volume_Å3_per_atom": 14.35, "magnetic_order": "ferromagnetic", "kind_of_order_is_decided_in_this_method": false, "net_moment_μB_per_formula_unit": 1.0, "formation_energy_with_spin_orbit_eV_per_atom": -2.284, "band_gap_with_spin_orbit_eV": 1.85, "dimensions_of_bonding": 3, "is_polar": false, "nearest_neighbours_Å": {"Cu–F": 1.87, "Hg–F": 2.25, "Sr–F": 2.39}, "neighbours": {"Sr": "8 F at 2.39 to 2.53 Å [SrF₈ cube]", "Cu": "4 F (2 at 1.87 and 2 at 1.94 Å) [CuF₄ square, angles 86 to 94°]", "Hg": "7 F at 2.25 to 2.56 Å [1 more F at 2.85 Å]", "F1": "2 Hg at 2.25 and 2.29 Å and 1 Sr at 2.51 Å", "F2": "1 Cu at 1.87 Å, 1 Hg at 2.44 Å and 1 Sr at 2.50 Å", "F3": "1 Cu at 1.94 Å and 2 Hg at 2.37 and 2.48 Å", "F4": "2 Hg at 2.33 and 2.56 Å and 2 Sr at 2.39 and 2.53 Å"}, "shortest_distances_of_other_pairs_Å": {"Cu–Hg": 3.65, "Hg–Hg": 3.79, "Sr–Hg": 3.83, "Sr–Cu": 3.92}, "lowest_mixture_of_other_formulas": [{"formula": "HgF2", "space_group": "Fm-3m", "share_of_atoms": 0.5, "formation_energy_eV_per_atom": -1.614, "structure_is_from": "the Materials Project"}, {"formula": "SrCuF4", "space_group": "I4/mcm", "share_of_atoms": 0.5, "formation_energy_eV_per_atom": -3.055, "structure_is_from": "the Materials Project"}], "energy_above_that_mixture_meV_per_atom": 40}, "structure": {"cell": {"a": 4.005, "b": 5.517, "c": 7.842, "alpha": 85.04, "beta": 88.68, "gamma": 86.21}, "sites": [["Sr", "1a", 0, 0, 0], ["Cu", "1b", 0, 0, 0.5], ["Hg", "2i", 0.4775, 0.4747, 0.2614], ["F", "2i", 0.0457, 0.331, 0.7625], ["F", "2i", 0.0723, 0.162, 0.2845], ["F", "2i", 0.3847, 0.7695, 0.4825], ["F", "2i", 0.5037, 0.7448, 0.9803]], "relaxed_in": "r²SCAN", "before_relaxation": {"source": "a calculated one from the Alexandria database", "space_group": "P-1", "cell": {"a": 4.09, "b": 5.622, "c": 7.992, "alpha": 85.11, "beta": 88.73, "gamma": 86.51}, "sites": [["Sr", "1a", 0, 0, 0], ["Cu", "1b", 0, 0, 0.5], ["Hg", "2i", 0.4727, 0.4739, 0.2599], ["F", "2i", 0.0464, 0.3395, 0.7713], ["F", "2i", 0.0801, 0.1509, 0.2845], ["F", "2i", 0.372, 0.7629, 0.485], ["F", "2i", 0.4984, 0.7494, 0.9773]]}}, "notes_on_the_results": {"notes": ["Another state ties with parallel spins, which are shown by convention.", "The lowest orders that were compared lie within 1 meV per magnetic atom of each other, so in this method the crystal would order only below about 10 K, if at all, unless other pairs of spins couple more strongly.", "Through its 8 F, Sr shares edges with 2 Sr and 6 Hg, and corners with 2 Cu and 2 Hg. Through its 4 F, Cu shares corners with 2 Sr and 6 Hg. Through its 7 F, Hg shares edges with 3 Sr and 2 Hg, and corners with 1 Sr, 3 Cu and 2 Hg.", "The formation energy is relative to fcc Sr (ferromagnetic in r²SCAN, unlike the real metal; the moments lower that metal by about 8 meV per Sr atom), fcc Cu, solid Hg and F₂ molecules.", "The magnetic order is undecided, since the lowest states are too close to rank with confidence.", "The gap depends on the order: in r²SCAN and on the same k-points, another state, with opposed spins and no net moment, has a gap that is 0.07 eV wider.", "The band gap is direct, at Γ. Both edges of the gap belong to the minority spin. The valence bands are as high at the zone-boundary point k = (0, 0, 0.5), to within 0.01 eV. Here k is in the reciprocal axes of the conventional cell.", "Without a U, the gap in r²SCAN of a compound with moments on an open d shell can be several times too narrow."]}, "run_times": {"relaxation_and_ground_state": ["The learned potential PET-MAD, first guess at the structure, which DFT may not use (12 atoms): 15 s on 4 vCPUs (AMD EPYC).", "Our DFT code, r²SCAN single point, 8 runs (12 atoms): from 9 s (36 k-points, light settings) to 28 s (60 k-points, spin-polarised) on 4 vCPUs (Intel Xeon), summing to 2.5 min.", "Our DFT code, r²SCAN single point, 10 runs (spin-polarised): from 8 s (24 atoms, 18 k-points, light settings) to 53 s (24 atoms, 120 k-points) on 16 vCPUs (Intel Xeon), summing to 3.2 min.", "Our DFT code, r²SCAN relaxation (12 atoms, 60 k-points, spin-polarised, 7 steps): 33 s on 16 vCPUs (Intel Xeon).", "Our DFT code, r²SCAN single point with band energies, 2 runs (12 atoms, 240 k-points, spin-polarised): 25 s (bands at 14 k-points) and 51 s (bands at 193 k-points) on 16 vCPUs (Intel Xeon).", "Our DFT code, r²SCAN single point with band energies (12 atoms, 36 k-points, bands at 17 k-points, spin-polarised): 30 s on 4 vCPUs (Intel Xeon).", "Our DFT code, r²SCAN+SOC single point with band energies (12 atoms, 36 k-points, bands at 17 k-points): 20 s on 16 vCPUs (Intel Xeon).", "Together these used 99 vCPU-minutes."]}}